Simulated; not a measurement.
{"formula": "Sr4(CN2)N2", "space_group": "Pnma", "property": "lattice thermal conductivity", "of": {"temperature_K": 300}, "method": {"name": "the phonons' Boltzmann equation with three-phonon, four-phonon and isotope scattering, and wave-like tunnelling between branches, on forces from r²SCAN", "program": "The DFT code, phono3py 4.13 and FourPhonon 1.3, with our own scripts for the force constants", "known_error": "In our tests near 300 K, some in PBEsol, crystals that were too anharmonic for this method or had imaginary modes came out at 0.3 to 4 times the measured value."}, "notes": ["An element's sites are numbered in the order in which the structure lists them.", "Wavevectors q are in the reciprocal axes of the conventional cell.", "The remaining notes are on the crystal's structure and ground state.", "The gap in r²SCAN is typically 20 to 30% too narrow, by our tests."], "caution": "Some of these results are doubtful; see the notes after them.", "structure": {"cell": {"a": 12.27, "b": 3.815, "c": 14.417}, "sites": [["Sr", "4c", 0.0946, 0.25, 0.185], ["Sr", "4c", 0.1591, 0.25, 0.7607], ["Sr", "4c", 0.3752, 0.25, 0.4674], ["Sr", "4c", 0.3866, 0.25, 0.9028], ["C", "4c", 0.3515, 0.25, 0.097], ["N", "4c", 0.013, 0.25, 0.8795], ["N", "4c", 0.2204, 0.25, 0.3302], ["N", "4c", 0.2598, 0.25, 0.0622], ["N", "4c", 0.4448, 0.25, 0.1298]], "relaxed_in": "r²SCAN", "starting_structure": "a measured one from the Crystallography Open Database"}, "values": {"conductivity_W_per_m_K": null}, "ground_state": {"method": "r²SCAN", "program": "dft", "energy_above_hull_meV_per_atom": 0, "magnetic_order": "none"}, "notes_on_the_results": {"notes": ["The conductivity isn't settled, since the calculation gives its phonons a mean width of 9.5% of their frequencies, which is too wide for the method, whose limit is 8%. That width may be the method's error, since the crystal has stiff bonds, with phonons up to 2050 cm⁻¹, and where such bonds swing, as in a molecular ion, this method can overstate four-phonon scattering. Without four-phonon scattering, whose calculated rates are unsure once they are so high, the mean width would be 3.5%. The fitted force constants give no imaginary phonon.", "The solution itself came to 0.99 W/(m K), as a mean over directions. That and the figures below may be far off, and count as no values. In our tests, crystals that were too anharmonic mostly came out at 0.4 to 0.9 times their measured conductivities, but CuI at 4 times. The force constants were fitted to the forces in 40 randomly displaced supercells, with Born charges found by perturbation theory with r²SCAN.", "By direction, the solution came to 0.83 W/(m K) along a, 1.54 along b and 0.61 along c.", "The heat capacity is 1.81 MJ/(m³ K). In displacements as large as classical thermal motion's, the cubic forces are 19% of the harmonic ones. The strongest bonds set that figure, which says little of a loosely held atom. Over all the modes, most of which carry little heat, the phonons' widths are on average 9.5% of their frequencies, and would be 3.5% without four-phonon scattering. Four-phonon collisions make 46% of the scattering of those that carry the heat.", "Half of the heat is carried by phonons below 76 cm⁻¹, and nine tenths below 323, in a spectrum that reaches 2050 and whose widest gap runs from 1267 to 1981. Half is carried by free paths of over 2.0 nm, in modes that hold 4.0% of the heat capacity. Half is carried by phonons that are faster than 1.9 km/s, and half by those that live longer than 1.3 ps. These medians follow whichever modes still carry the heat, so more scattering can raise them. Those figures are of the mean over directions. In the worst one, half of the heat is carried by modes that hold 0.37% of the heat capacity, and the carriers' velocities have a median component that way of 1.3 km/s, and their lifetimes a median of 2.0 ps. In the best, those are 4.5%, 1.6 km/s and 1.2 ps.", "By frequency, in steps of 50 cm⁻¹ from zero, the shares of the heat are 31, 34, 17, 4, 0, 1, 7 and 4%, with 2% above 400. By branch, counted from the lowest at each wavevector, the first 6 carry 13, 12, 5, 3, 4 and 5%, and the other 102 together 58%.", "These are the 8 modes with the largest shares of the heat on this mesh of 117 wavevectors, each with its number of equivalent wavevectors, its frequency, speed and lifetime, and their joint share: branch 1 at q = (0, 1/13, 0), ×2, 15 cm⁻¹, 2.4 km/s, 17 ps, 2.8%; branch 1 at q = (1/3, 1/13, 1/3), ×8, 30 cm⁻¹, 2.2 km/s, 4.5 ps, 2.5%; branch 2 at q = (0, 1/13, 1/3), ×4, 23 cm⁻¹, 2.2 km/s, 8.3 ps, 2.4%; branch 2 at q = (0, 1/13, 0), ×2, 16 cm⁻¹, 2.6 km/s, 11 ps, 2.1%; branch 1 at q = (0, 1/13, 1/3), ×4, 22 cm⁻¹, 2.1 km/s, 6.5 ps, 1.8%; branch 9 at q = (1/3, 0, 1/3), ×4, 57 cm⁻¹, 3.4 km/s, 2.1 ps, 1.6%; branch 3 at q = (0, 0, 1/3), ×2, 24 cm⁻¹, 2.3 km/s, 7.3 ps, 1.5%; branch 2 at q = (1/3, 0, 0), ×2, 21 cm⁻¹, 2.1 km/s, 7.2 ps, 1.4%. The modes nearest Γ also stand for the longer waves that the mesh misses, so their shares, and those of the lowest frequencies, depend on the mesh. The four-phonon rates are sampled at random, so the lifetime and share of a mode that is scattered mostly that way can be far off.", "It would be 78% higher without four-phonon scattering, 1% higher with one isotope of each element, and the same by relaxation times, which treat every collision as resisting the flow. Tunnelling between modes gives 47% of it, or 0.46 W/(m K), which is left out of the shares of the heat above. Our own correction for the longest sound waves, which phono3py's mesh samples poorly, gives 5% of the conductivity. In grains of 100 nm, whose walls scatter every phonon, it is 0.96 W/(m K), or 97% as much. That includes 0.46 W/(m K) of tunnelling, which was calculated again with the walls' scattering added to the modes' widths. Of the heat in those grains, tunnelling aside, half is carried below 80 cm⁻¹ and nine tenths below 325, and the lowest three branches carry 27%. With tunnelling, the conductivity within such a grain is 0.81 W/(m K) along a, 1.49 along b and 0.60 along c. Tunnelling isn't calculated again for the mean values without four-phonon scattering and with one isotope of each element, but is held at 0.46 W/(m K).", "By the fitted force constants, the lowest optical mode at Γ is 34 cm⁻¹, with 90% of its kinetic energy on Sr (41% on Sr1 and 21% on Sr2); and the lowest mode of the waves that double the cell, at q = (0, 0, 1/2), is 24 cm⁻¹, moving the atoms mostly along a, with 85% of its kinetic energy on Sr (26% on Sr1 and 21% on Sr2) and 13% on N. Under 40 cm⁻¹ the fit can be off by tens of cm⁻¹, and can hide a weak instability. A mode can be low because its atoms are heavy, so these shares needn't show which atom is held most loosely.", "At 300 K its phonons are strongly damped. Heat then also shifts their frequencies, which is left out, and can change the value by a third or more. The widths and the four-phonon share may be too high, and the conductivity too low, since the crystal has stiff bonds, with phonons up to 2050 cm⁻¹, and where such bonds swing, as in a molecular ion, this method can overstate four-phonon scattering.", "A separate calculation of its harmonic spectrum, by frozen waves, found no imaginary mode at its own wavevectors."]}, "run_times": {"this_property": ["Drawing of randomly displaced supercells: 2 s on 4 vCPUs (Intel Xeon).", "r²SCAN single point, 44 runs: from 31 s (180 atoms, 2 k-points) to 2.5 min (180 atoms, 2×2×2 k-mesh) on 16 vCPUs (AMD EPYC), summing to 41 min.", "r²SCAN DFPT permittivity and Born charges with their ground state (36 atoms, 24 k-points, further k-points of its own for the field's response): 82 s on 16 vCPUs (AMD EPYC).", "phono3py and FourPhonon, phonon Boltzmann transport with three-phonon scattering and randomly sampled four-phonon processes, after a fit of force constants to given forces (36 atoms, 117 three-phonon q-points): 7.9 min on 16 vCPUs (Intel Xeon).", "Together these used 13 vCPU-hours."]}}